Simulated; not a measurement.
{"material": "amorphous Hf₀.₆Ho₀.₄O₁.₈ on GaN", "family": "amorphous insulators on GaN and silicon carbide", "design": {"channel": "GaN", "host": "Hf", "guest": "Ho", "share": 0.4, "nitrogen": 0}, "what": "one periodic stack of amorphous Hf₀.₆Ho₀.₄O₁.₈ and GaN(0001), with two interfaces", "formula": "Ga120Hf21Ho14H18N120O72", "method": "Quenched from the melt with the learned potential PET-MAD, and partly relaxed in r²SCAN (our DFT code) with the channel's inner planes held. The barriers use this stack's line-up, HSE06 edges for the channel, and dielectric-dependent PBE0 edges for the vibrating glass. The channel is two mirrored halves, whose backs are capped with hydrogen and face each other across a gap.", "check_against_measurements": {"summary": "Barriers for holes were compared with 18 photoemission values from three groups, mostly of simple oxides on GaN. A change of insulator within one group's values was 0.63 eV off, against 1.03 eV for predicting no change, but among the metal oxides alone it was hardly better than predicting no change. Barriers for electrons failed the same check (1.6 eV off, no better than no change), and oxynitrides, the interface's own dipole and the other properties are unchecked.", "properties": {"barrier for holes": {"bar": "missed, with an error in a change of 0.63 eV, where 0.5 was allowed and predicting no change gives 1.03", "least_change_taken_as_resolved": "0.65 eV"}}, "failed": {"barrier for electrons": "an error in a change of 1.63 eV, against a bar of 0.50 and 1.60 for predicting no change"}}, "known_limit": "Against 12 measured cases on GaN and SiC, ten of this method's conduction edges were within about 0.8 eV, as often high as low. MgO's was about 3 eV too low, and that of an oxide of Al and Ti 1.5 eV too high. So a change in the barrier for electrons between insulators was no better than predicting none. Where our DFT code holds a lanthanide's 4f shell in the core, it uses pslibrary's PAW files with an added f projector. That projector was set by agreement with VASP, so a repeat in VASP isn't wholly independent.", "caveats": ["The learned potential treated Ho as Y. DFT has Ho with its 4f shell in the core, so the edges leave out any 4f levels.", "By our own rule, a cell is partly crystallised if its cations' strongest Bragg peak is over half a perfect crystal's. Glassy ones have 0.15 to 0.4 of it, and some lie between.", "The hybrid's gaps of these glasses can miss those of real films by about 2 eV either way. Silica's is 9.9 eV against a measured 8.9 (Afanas'ev and Stesmans, 2000), and MgO's barriers on GaN are 2.3 eV for holes and 0.1 for electrons, against a measured 1.2 and 2.8 (Supardan and colleagues, 2019)."], "against_photoemission": "This very pair wasn't compared. In the check's HfO₂ on GaN, the barrier for holes is 0.31 eV above the median of 2 series of measurements (whose values span 1.3 eV). This design may miss by another amount.", "quench_ps": 13.8, "partly_crystallised": false, "strongest_bragg_peak_of_the_cations": 0.415, "barriers_ev": {"electrons": 1.474, "holes": 1.363}, "r2scan_gap_at_one_k_point_ev": 2.42, "largest_force_left_ev_angstrom": 0.123, "structure_from_learned_potential": {"lattice_angstrom": [[9.567, 5.524, 0.0], [-9.567, 5.524, 0.0], [0.0, 0.0, 44.456]], "sites_fractional": [["Ga", 0.9983, 0.4955, 0.6289], ["Ga", 0.1647, 0.8365, 0.6316], ["Ga", 0.9908, 0.9949, 0.6316], ["Ga", 0.1637, 0.3291, 0.6305], ["Ga", 0.3303, 0.658, 0.6302], ["Ga", 0.3303, 0.1653, 0.6311], ["Ga", 0.5004, 0.4963, 0.6298], ["Ga", 0.6621, 0.8292, 0.6322], ["Ga", 0.4943, 0.9913, 0.63], ["Ga", 0.6609, 0.326, 0.6295], ["Ga", 0.8333, 0.6599, 0.6345], ["Ga", 0.8323, 0.1653, 0.6309], ["N", 0.1669, 0.6677, 0.6172], ["N", 0.3318, 0.9992, 0.6163], ["N", 0.1612, 0.1605, 0.6172], ["N", 0.3317, 0.4938, 0.6157], ["N", 0.496, 0.8265, 0.6164], ["N", 0.4959, 0.3289, 0.6155], ["N", 0.6689, 0.6657, 0.6182], ["N", 0.8266, 0.9961, 0.6166], ["N", 0.6631, 0.1591, 0.6167], ["N", 0.8294, 0.4942, 0.6166], ["N", 0.9936, 0.8289, 0.6174], ["N", 0.9982, 0.3288, 0.6155], ["Ga", 0.1673, 0.6676, 0.5729], ["Ga", 0.3329, 0.9999, 0.5727], ["Ga", 0.166, 0.1657, 0.5731], ["Ga", 0.3331, 0.4991, 0.5723], ["Ga", 0.5, 0.8326, 0.5726], ["Ga", 0.4991, 0.3326, 0.5722], ["Ga", 0.6679, 0.6671, 0.5736], ["Ga", 0.8325, 0.9995, 0.5729], ["Ga", 0.6666, 0.1657, 0.5727], ["Ga", 0.8327, 0.5001, 0.5728], ["Ga", 0.9986, 0.8325, 0.5734], ["Ga", 0.9999, 0.3325, 0.5722], ["N", 0.0, 0.5, 0.5583], ["N", 0.1667, 0.8333, 0.5583], ["N", 0.0, 0.0, 0.5583], ["N", 0.1667, 0.3333, 0.5583], ["N", 0.3333, 0.6667, 0.5583], ["N", 0.3333, 0.1667, 0.5583], ["N", 0.5, 0.5, 0.5583], ["N", 0.6667, 0.8333, 0.5583], ["N", 0.5, 0.0, 0.5583], ["N", 0.6667, 0.3333, 0.5583], ["N", 0.8333, 0.6667, 0.5583], ["N", 0.8333, 0.1667, 0.5583], ["Ga", 0.0, 0.5, 0.5143], ["Ga", 0.1667, 0.8333, 0.5143], ["Ga", 0.0, 0.0, 0.5143], ["Ga", 0.1667, 0.3333, 0.5143], ["Ga", 0.3333, 0.6667, 0.5143], ["Ga", 0.3333, 0.1667, 0.5143], ["Ga", 0.5, 0.5, 0.5143], ["Ga", 0.6667, 0.8333, 0.5143], ["Ga", 0.5, 0.0, 0.5143], ["Ga", 0.6667, 0.3333, 0.5143], ["Ga", 0.8333, 0.6667, 0.5143], ["Ga", 0.8333, 0.1667, 0.5143], ["N", 0.1667, 0.6667, 0.4999], ["N", 0.3333, 1.0, 0.4999], ["N", 0.1667, 0.1667, 0.4999], ["N", 0.3333, 0.5, 0.4999], ["N", 0.5, 0.8333, 0.4999], ["N", 0.5, 0.3333, 0.4999], ["N", 0.6667, 0.6667, 0.4999], ["N", 0.8333, 1.0, 0.4999], ["N", 0.6667, 0.1667, 0.4999], ["N", 0.8333, 0.5, 0.4999], ["N", 0.0, 0.8333, 0.4999], ["N", 1.0, 0.3333, 0.4999], ["Ga", 0.1667, 0.6667, 0.4559], ["Ga", 0.3333, 1.0, 0.4559], ["Ga", 0.1667, 0.1667, 0.4559], ["Ga", 0.3333, 0.5, 0.4559], ["Ga", 0.5, 0.8333, 0.4559], ["Ga", 0.5, 0.3333, 0.4559], ["Ga", 0.6667, 0.6667, 0.4559], ["Ga", 0.8333, 1.0, 0.4559], ["Ga", 0.6667, 0.1667, 0.4559], ["Ga", 0.8333, 0.5, 0.4559], ["Ga", 0.0, 0.8333, 0.4559], ["Ga", 1.0, 0.3333, 0.4559], ["N", 0.0, 0.5, 0.4415], ["N", 0.1667, 0.8333, 0.4415], ["N", 0.0, 0.0, 0.4415], ["N", 0.1667, 0.3333, 0.4415], ["N", 0.3333, 0.6667, 0.4415], ["N", 0.3333, 0.1667, 0.4415], ["N", 0.5, 0.5, 0.4415], ["N", 0.6667, 0.8333, 0.4415], ["N", 0.5, 0.0, 0.4415], ["N", 0.6667, 0.3333, 0.4415], ["N", 0.8333, 0.6667, 0.4415], ["N", 0.8333, 0.1667, 0.4415], ["Ga", 0.0, 0.5, 0.3974], ["Ga", 0.1667, 0.8333, 0.3974], ["Ga", 0.0, 0.0, 0.3974], ["Ga", 0.1667, 0.3333, 0.3974], ["Ga", 0.3333, 0.6667, 0.3974], ["Ga", 0.3333, 0.1667, 0.3974], ["Ga", 0.5, 0.5, 0.3974], ["Ga", 0.6667, 0.8333, 0.3974], ["Ga", 0.5, 0.0, 0.3974], ["Ga", 0.6667, 0.3333, 0.3974], ["Ga", 0.8333, 0.6667, 0.3974], ["Ga", 0.8333, 0.1667, 0.3974], ["N", 0.1667, 0.6667, 0.383], ["N", 0.3333, 1.0, 0.383], ["N", 0.1667, 0.1667, 0.383], ["N", 0.3333, 0.5, 0.383], ["N", 0.5, 0.8333, 0.383], ["N", 0.5, 0.3333, 0.383], ["N", 0.6667, 0.6667, 0.383], ["N", 0.8333, 1.0, 0.383], ["N", 0.6667, 0.1667, 0.383], ["N", 0.8333, 0.5, 0.383], ["N", 0.0, 0.8333, 0.383], ["N", 1.0, 0.3333, 0.383], ["H", 0.3333, 1.0, 0.3601], ["H", 0.1667, 0.1667, 0.3601], ["H", 0.3333, 0.5, 0.3601], ["H", 0.5, 0.8333, 0.3601], ["H", 0.6667, 0.6667, 0.3601], ["H", 0.6667, 0.1667, 0.3601], ["H", 0.8333, 0.5, 0.3601], ["H", 0.0, 0.8333, 0.3601], ["H", 1.0, 0.3333, 0.3601], ["Ga", 1.0, 0.501, 0.9969], ["Ga", 0.1691, 0.8347, 0.0001], ["Ga", 0.9968, 0.0036, 0.9997], ["Ga", 0.1742, 0.3408, 0.0039], ["Ga", 0.3341, 0.67, 0.9996], ["Ga", 0.328, 0.1673, 0.9984], ["Ga", 0.5007, 0.5048, 0.0011], ["Ga", 0.6641, 0.8341, 0.9997], ["Ga", 0.5001, 0.0013, 0.0018], ["Ga", 0.665, 0.3319, 0.9988], ["Ga", 0.8309, 0.6695, 0.9988], ["Ga", 0.8397, 0.1694, 0.0032], ["N", 0.1648, 0.6663, 0.0134], ["N", 0.333, 0.0032, 0.0145], ["N", 0.1627, 0.1669, 0.0152], ["N", 0.3378, 0.5079, 0.0161], ["N", 0.4989, 0.8339, 0.015], ["N", 0.4977, 0.333, 0.0132], ["N", 0.6675, 0.6695, 0.0151], ["N", 0.832, 0.999, 0.0153], ["N", 0.6699, 0.1693, 0.0146], ["N", 0.8332, 0.5017, 0.0124], ["N", 0.0005, 0.8364, 0.0128], ["N", 0.0043, 0.3405, 0.0151], ["Ga", 0.1662, 0.666, 0.0577], ["Ga", 0.3331, 0.0007, 0.0583], ["Ga", 0.1662, 0.1658, 0.0587], ["Ga", 0.3348, 0.502, 0.0593], ["Ga", 0.5001, 0.8329, 0.0585], ["Ga", 0.4995, 0.3328, 0.0577], ["Ga", 0.6672, 0.6673, 0.0584], ["Ga", 0.8332, 0.9992, 0.0588], ["Ga", 0.6669, 0.1672, 0.0586], ["Ga", 0.8337, 0.5004, 0.0572], ["Ga", 0.0, 0.8337, 0.0576], ["Ga", 0.0008, 0.3353, 0.0588], ["N", 0.0, 0.5, 0.0728], ["N", 0.1667, 0.8333, 0.0728], ["N", 0.0, 0.0, 0.0728], ["N", 0.1667, 0.3333, 0.0728], ["N", 0.3333, 0.6667, 0.0728], ["N", 0.3333, 0.1667, 0.0728], ["N", 0.5, 0.5, 0.0728], ["N", 0.6667, 0.8333, 0.0728], ["N", 0.5, 0.0, 0.0728], ["N", 0.6667, 0.3333, 0.0728], ["N", 0.8333, 0.6667, 0.0728], ["N", 0.8333, 0.1667, 0.0728], ["Ga", 0.0, 0.5, 0.1168], ["Ga", 0.1667, 0.8333, 0.1168], ["Ga", 0.0, 0.0, 0.1168], ["Ga", 0.1667, 0.3333, 0.1168], ["Ga", 0.3333, 0.6667, 0.1168], ["Ga", 0.3333, 0.1667, 0.1168], ["Ga", 0.5, 0.5, 0.1168], ["Ga", 0.6667, 0.8333, 0.1168], ["Ga", 0.5, 0.0, 0.1168], ["Ga", 0.6667, 0.3333, 0.1168], ["Ga", 0.8333, 0.6667, 0.1168], ["Ga", 0.8333, 0.1667, 0.1168], ["N", 0.1667, 0.6667, 0.1312], ["N", 0.3333, 1.0, 0.1312], ["N", 0.1667, 0.1667, 0.1312], ["N", 0.3333, 0.5, 0.1312], ["N", 0.5, 0.8333, 0.1312], ["N", 0.5, 0.3333, 0.1312], ["N", 0.6667, 0.6667, 0.1312], ["N", 0.8333, 1.0, 0.1312], ["N", 0.6667, 0.1667, 0.1312], ["N", 0.8333, 0.5, 0.1312], ["N", 0.0, 0.8333, 0.1312], ["N", 1.0, 0.3333, 0.1312], ["Ga", 0.1667, 0.6667, 0.1753], ["Ga", 0.3333, 1.0, 0.1753], ["Ga", 0.1667, 0.1667, 0.1753], ["Ga", 0.3333, 0.5, 0.1753], ["Ga", 0.5, 0.8333, 0.1753], ["Ga", 0.5, 0.3333, 0.1753], ["Ga", 0.6667, 0.6667, 0.1753], ["Ga", 0.8333, 1.0, 0.1753], ["Ga", 0.6667, 0.1667, 0.1753], ["Ga", 0.8333, 0.5, 0.1753], ["Ga", 0.0, 0.8333, 0.1753], ["Ga", 1.0, 0.3333, 0.1753], ["N", 0.0, 0.5, 0.1897], ["N", 0.1667, 0.8333, 0.1897], ["N", 0.0, 0.0, 0.1897], ["N", 0.1667, 0.3333, 0.1897], ["N", 0.3333, 0.6667, 0.1897], ["N", 0.3333, 0.1667, 0.1897], ["N", 0.5, 0.5, 0.1897], ["N", 0.6667, 0.8333, 0.1897], ["N", 0.5, 0.0, 0.1897], ["N", 0.6667, 0.3333, 0.1897], ["N", 0.8333, 0.6667, 0.1897], ["N", 0.8333, 0.1667, 0.1897], ["Ga", 0.0, 0.5, 0.2337], ["Ga", 0.1667, 0.8333, 0.2337], ["Ga", 0.0, 0.0, 0.2337], ["Ga", 0.1667, 0.3333, 0.2337], ["Ga", 0.3333, 0.6667, 0.2337], ["Ga", 0.3333, 0.1667, 0.2337], ["Ga", 0.5, 0.5, 0.2337], ["Ga", 0.6667, 0.8333, 0.2337], ["Ga", 0.5, 0.0, 0.2337], ["Ga", 0.6667, 0.3333, 0.2337], ["Ga", 0.8333, 0.6667, 0.2337], ["Ga", 0.8333, 0.1667, 0.2337], ["N", 0.1667, 0.6667, 0.2481], ["N", 0.3333, 1.0, 0.2481], ["N", 0.1667, 0.1667, 0.2481], ["N", 0.3333, 0.5, 0.2481], ["N", 0.5, 0.8333, 0.2481], ["N", 0.5, 0.3333, 0.2481], ["N", 0.6667, 0.6667, 0.2481], ["N", 0.8333, 1.0, 0.2481], ["N", 0.6667, 0.1667, 0.2481], ["N", 0.8333, 0.5, 0.2481], ["N", 0.0, 0.8333, 0.2481], ["N", 1.0, 0.3333, 0.2481], ["H", 0.3333, 1.0, 0.271], ["H", 0.1667, 0.1667, 0.271], ["H", 0.3333, 0.5, 0.271], ["H", 0.5, 0.8333, 0.271], ["H", 0.6667, 0.6667, 0.271], ["H", 0.6667, 0.1667, 0.271], ["H", 0.8333, 0.5, 0.271], ["H", 0.0, 0.8333, 0.271], ["H", 1.0, 0.3333, 0.271], ["O", 0.1996, 0.7027, 0.7904], ["Hf", 0.0028, 0.1305, 0.7642], ["O", 0.4501, 0.4307, 0.9048], ["Ho", 0.3644, 0.8639, 0.9289], ["O", 0.0501, 0.8145, 0.7347], ["O", 0.7175, 0.6706, 0.8994], ["O", 0.3356, 0.4859, 0.7826], ["Hf", 0.5299, 0.5709, 0.762], ["O", 0.4675, 0.9668, 0.6724], ["O", 0.7507, 0.0771, 0.847], ["O", 0.274, 0.7447, 0.7217], ["O", 0.4582, 0.7104, 0.8993], ["O", 0.1689, 0.3407, 0.6721], ["O", 0.6502, 0.8479, 0.6739], ["Hf", 0.4595, 0.8028, 0.7007], ["O", 0.8081, 0.0782, 0.7892], ["O", 0.7712, 0.9567, 0.8995], ["O", 0.0954, 0.1472, 0.9019], ["Hf", 0.5725, 0.8903, 0.8738], ["O", 0.8397, 0.6247, 0.6753], ["O", 0.2767, 0.1446, 0.9589], ["O", 0.9798, 0.8434, 0.9069], ["O", 0.8266, 0.4925, 0.9015], ["Hf", 0.1205, 0.9906, 0.8227], ["O", 0.4433, 0.4049, 0.729], ["O", 0.6851, 0.2542, 0.804], ["Hf", 0.2296, 0.3831, 0.8211], ["O", 0.2053, 0.3622, 0.9625], ["O", 0.8718, 0.6234, 0.7829], ["Ho", 0.6909, 0.1544, 0.936], ["O", 0.0144, 0.4889, 0.6697], ["O", 0.9849, 0.01, 0.9554], ["O", 0.6039, 0.2548, 0.7281], ["O", 0.6752, 0.8448, 0.9589], ["O", 0.0884, 0.6543, 0.8869], ["O", 0.5596, 0.4257, 0.7866], ["O", 0.1824, 0.4165, 0.7247], ["Ho", 0.6785, 0.1385, 0.7551], ["Hf", 0.8723, 0.7712, 0.757], ["O", 0.708, 0.6276, 0.735], ["O", 0.3381, 0.6754, 0.9573], ["Ho", 0.5346, 0.5737, 0.8639], ["O", 0.9544, 0.9364, 0.7887], ["Hf", 0.877, 0.269, 0.8189], ["O", 0.9809, 0.4772, 0.7284], ["O", 0.4616, 0.6497, 0.7264], ["O", 0.1629, 0.1861, 0.7987], ["Hf", 0.0013, 0.4796, 0.9122], ["Ho", 0.1548, 0.5298, 0.7609], ["O", 0.3321, 0.0596, 0.7281], ["Ho", 0.3499, 0.2263, 0.762], ["Hf", 0.0075, 0.3474, 0.6993], ["O", 0.9617, 0.9963, 0.6729], ["Hf", 0.8022, 0.832, 0.9306], ["O", 0.3262, 0.1553, 0.6731], ["O", 0.1816, 0.8409, 0.9579], ["O", 0.2698, 0.0203, 0.7919], ["O", 0.504, 0.4828, 0.6711], ["Ho", 0.1284, 0.0067, 0.7022], ["O", 0.8512, 0.1769, 0.6731], ["O", 0.8097, 0.6783, 0.9576], ["Hf", 0.8059, 0.0036, 0.6988], ["O", 0.3676, 0.3663, 0.8465], ["Ho", 0.1953, 0.6961, 0.8393], ["O", 0.1587, 0.1629, 0.7378], ["Ho", 0.6557, 0.4653, 0.7012], ["O", 0.6597, 0.318, 0.9568], ["O", 0.8969, 0.1835, 0.7306], ["O", 0.8925, 0.9491, 0.7331], ["O", 0.6254, 0.2929, 0.6699], ["O", 0.499, 0.5208, 0.9599], ["Hf", 0.3611, 0.5369, 0.9321], ["O", 0.9422, 0.9846, 0.8443], ["O", 0.732, 0.5719, 0.8458], ["O", 0.9998, 0.4954, 0.9551], ["O", 0.5511, 0.0178, 0.9017], ["O", 0.629, 0.7864, 0.8435], ["Ho", 0.3141, 0.2148, 0.8856], ["O", 0.8716, 0.1798, 0.962], ["Hf", 0.3483, 0.4731, 0.6973], ["Ho", 0.275, 0.8755, 0.7589], ["O", 0.1509, 0.853, 0.6722], ["O", 0.9049, 0.2562, 0.9059], ["O", 0.3563, 0.6401, 0.6713], ["O", 0.0445, 0.7964, 0.8417], ["O", 0.4184, 0.8833, 0.8473], ["Hf", 0.0459, 0.2351, 0.9376], ["O", 0.2951, 0.0201, 0.9072], ["O", 0.6837, 0.7508, 0.7834], ["O", 0.6224, 0.9726, 0.7215], ["O", 0.2765, 0.5577, 0.8414], ["O", 0.0299, 0.3293, 0.7869], ["Hf", 0.7471, 0.4763, 0.8091], ["O", 0.1659, 0.4345, 0.913], ["O", 0.0324, 0.2773, 0.8459], ["O", 0.5077, 0.0019, 0.9608], ["Hf", 0.4749, 0.1313, 0.694], ["Ho", 0.4639, 0.0652, 0.8203], ["Hf", 0.146, 0.9745, 0.9357], ["O", 0.2937, 0.0895, 0.847], ["Hf", 0.9079, 0.6812, 0.8773], ["O", 0.9118, 0.4572, 0.8287], ["Ho", 0.6547, 0.4892, 0.9323], ["Hf", 0.7749, 0.9091, 0.8137], ["O", 0.4902, 0.9931, 0.7779], ["Ho", 0.0422, 0.6641, 0.6985], ["Hf", 0.9226, 0.1119, 0.8742]]}, "structure_after_r2scan": {"lattice_angstrom": [[9.567, 5.524, 0.0], [-9.567, 5.524, 0.0], [0.0, 0.0, 44.456]], "sites_fractional": [["Ga", 0.9996, 0.4953, 0.6293], ["Ga", 0.1656, 0.8356, 0.632], ["Ga", 0.992, 0.9945, 0.6319], ["Ga", 0.165, 0.3288, 0.6306], ["Ga", 0.3317, 0.6579, 0.6305], ["Ga", 0.331, 0.1642, 0.6313], ["Ga", 0.5013, 0.4957, 0.63], ["Ga", 0.6633, 0.8294, 0.6323], ["Ga", 0.495, 0.9908, 0.6301], ["Ga", 0.6616, 0.3253, 0.6297], ["Ga", 0.8344, 0.6587, 0.6348], ["Ga", 0.8338, 0.1653, 0.631], ["N", 0.168, 0.6672, 0.6174], ["N", 0.3327, 0.9986, 0.6165], ["N", 0.1623, 0.1603, 0.6174], ["N", 0.3329, 0.4938, 0.616], ["N", 0.4971, 0.8265, 0.6166], ["N", 0.4966, 0.3283, 0.6156], ["N", 0.67, 0.6654, 0.6184], ["N", 0.828, 0.9962, 0.6168], ["N", 0.6641, 0.1586, 0.6169], ["N", 0.8305, 0.4934, 0.6168], ["N", 0.9946, 0.8284, 0.6177], ["N", 0.9996, 0.3289, 0.6158], ["Ga", 0.1674, 0.6677, 0.5731], ["Ga", 0.333, 0.9999, 0.5728], ["Ga", 0.166, 0.1656, 0.5732], ["Ga", 0.3333, 0.4991, 0.5725], ["Ga", 0.5, 0.8325, 0.5727], ["Ga", 0.4991, 0.3325, 0.5723], ["Ga", 0.6683, 0.6672, 0.5737], ["Ga", 0.8327, 0.9995, 0.573], ["Ga", 0.6666, 0.1655, 0.5728], ["Ga", 0.8329, 0.4999, 0.573], ["Ga", 0.9987, 0.8323, 0.5736], ["Ga", 0.0, 0.3326, 0.5723], ["N", 0.0, 0.5, 0.5583], ["N", 0.1667, 0.8333, 0.5583], ["N", 0.0, 0.0, 0.5583], ["N", 0.1667, 0.3333, 0.5583], ["N", 0.3333, 0.6667, 0.5583], ["N", 0.3333, 0.1667, 0.5583], ["N", 0.5, 0.5, 0.5583], ["N", 0.6667, 0.8333, 0.5583], ["N", 0.5, 0.0, 0.5583], ["N", 0.6667, 0.3333, 0.5583], ["N", 0.8333, 0.6667, 0.5583], ["N", 0.8333, 0.1667, 0.5583], ["Ga", 0.0, 0.5, 0.5143], ["Ga", 0.1667, 0.8333, 0.5143], ["Ga", 0.0, 0.0, 0.5143], ["Ga", 0.1667, 0.3333, 0.5143], ["Ga", 0.3333, 0.6667, 0.5143], ["Ga", 0.3333, 0.1667, 0.5143], ["Ga", 0.5, 0.5, 0.5143], ["Ga", 0.6667, 0.8333, 0.5143], ["Ga", 0.5, 0.0, 0.5143], ["Ga", 0.6667, 0.3333, 0.5143], ["Ga", 0.8333, 0.6667, 0.5143], ["Ga", 0.8333, 0.1667, 0.5143], ["N", 0.1667, 0.6667, 0.4999], ["N", 0.3333, 1.0, 0.4999], ["N", 0.1667, 0.1667, 0.4999], ["N", 0.3333, 0.5, 0.4999], ["N", 0.5, 0.8333, 0.4999], ["N", 0.5, 0.3333, 0.4999], ["N", 0.6667, 0.6667, 0.4999], ["N", 0.8333, 1.0, 0.4999], ["N", 0.6667, 0.1667, 0.4999], ["N", 0.8333, 0.5, 0.4999], ["N", 0.0, 0.8333, 0.4999], ["N", 1.0, 0.3333, 0.4999], ["Ga", 0.1667, 0.6667, 0.4559], ["Ga", 0.3333, 1.0, 0.4559], ["Ga", 0.1667, 0.1667, 0.4559], ["Ga", 0.3333, 0.5, 0.4559], ["Ga", 0.5, 0.8333, 0.4559], ["Ga", 0.5, 0.3333, 0.4559], ["Ga", 0.6667, 0.6667, 0.4559], ["Ga", 0.8333, 1.0, 0.4559], ["Ga", 0.6667, 0.1667, 0.4559], ["Ga", 0.8333, 0.5, 0.4559], ["Ga", 0.0, 0.8333, 0.4559], ["Ga", 1.0, 0.3333, 0.4559], ["N", 0.0, 0.5, 0.4415], ["N", 0.1667, 0.8333, 0.4415], ["N", 0.0, 0.0, 0.4415], ["N", 0.1667, 0.3333, 0.4415], ["N", 0.3333, 0.6667, 0.4415], ["N", 0.3333, 0.1667, 0.4415], ["N", 0.5, 0.5, 0.4415], ["N", 0.6667, 0.8333, 0.4415], ["N", 0.5, 0.0, 0.4415], ["N", 0.6667, 0.3333, 0.4415], ["N", 0.8333, 0.6667, 0.4415], ["N", 0.8333, 0.1667, 0.4415], ["Ga", 0.0, 0.5, 0.3974], ["Ga", 0.1667, 0.8333, 0.3974], ["Ga", 0.0, 0.0, 0.3974], ["Ga", 0.1667, 0.3333, 0.3974], ["Ga", 0.3333, 0.6667, 0.3974], ["Ga", 0.3333, 0.1667, 0.3974], ["Ga", 0.5, 0.5, 0.3974], ["Ga", 0.6667, 0.8333, 0.3974], ["Ga", 0.5, 0.0, 0.3974], ["Ga", 0.6667, 0.3333, 0.3974], ["Ga", 0.8333, 0.6667, 0.3974], ["Ga", 0.8333, 0.1667, 0.3974], ["N", 0.1667, 0.6667, 0.383], ["N", 0.3333, 1.0, 0.383], ["N", 0.1667, 0.1667, 0.383], ["N", 0.3333, 0.5, 0.383], ["N", 0.5, 0.8333, 0.383], ["N", 0.5, 0.3333, 0.383], ["N", 0.6667, 0.6667, 0.383], ["N", 0.8333, 1.0, 0.383], ["N", 0.6667, 0.1667, 0.383], ["N", 0.8333, 0.5, 0.383], ["N", 0.0, 0.8333, 0.383], ["N", 1.0, 0.3333, 0.383], ["H", 0.3333, 1.0, 0.3601], ["H", 0.1667, 0.1667, 0.3601], ["H", 0.3333, 0.5, 0.3601], ["H", 0.5, 0.8333, 0.3601], ["H", 0.6667, 0.6667, 0.3601], ["H", 0.6667, 0.1667, 0.3601], ["H", 0.8333, 0.5, 0.3601], ["H", 0.0, 0.8333, 0.3601], ["H", 1.0, 0.3333, 0.3601], ["Ga", 0.0003, 0.502, 0.997], ["Ga", 0.17, 0.8359, 0.9998], ["Ga", 0.9976, 0.0047, 0.9995], ["Ga", 0.1743, 0.3416, 0.0036], ["Ga", 0.3349, 0.6713, 0.9992], ["Ga", 0.3284, 0.1682, 0.9986], ["Ga", 0.501, 0.5061, 0.0009], ["Ga", 0.6652, 0.8352, 0.9996], ["Ga", 0.5011, 0.0026, 0.0016], ["Ga", 0.6657, 0.3332, 0.9986], ["Ga", 0.831, 0.6704, 0.9988], ["Ga", 0.8399, 0.1701, 0.003], ["N", 0.1658, 0.6676, 0.0132], ["N", 0.334, 0.004, 0.0145], ["N", 0.1633, 0.1682, 0.0152], ["N", 0.3381, 0.5092, 0.0158], ["N", 0.4997, 0.835, 0.0147], ["N", 0.4985, 0.3344, 0.0131], ["N", 0.668, 0.6706, 0.0151], ["N", 0.8329, 0.0001, 0.0153], ["N", 0.6707, 0.1708, 0.0145], ["N", 0.8338, 0.5029, 0.0125], ["N", 0.0016, 0.8375, 0.0126], ["N", 0.0048, 0.3413, 0.015], ["Ga", 0.1664, 0.6662, 0.0576], ["Ga", 0.3332, 0.0007, 0.0582], ["Ga", 0.166, 0.1661, 0.0587], ["Ga", 0.3347, 0.5022, 0.0591], ["Ga", 0.5, 0.833, 0.0583], ["Ga", 0.4997, 0.3332, 0.0576], ["Ga", 0.6671, 0.6675, 0.0584], ["Ga", 0.8332, 0.9992, 0.0587], ["Ga", 0.667, 0.1676, 0.0585], ["Ga", 0.8337, 0.5005, 0.0572], ["Ga", 1.0, 0.8338, 0.0576], ["Ga", 0.0008, 0.3354, 0.0587], ["N", 0.0, 0.5, 0.0728], ["N", 0.1667, 0.8333, 0.0728], ["N", 0.0, 0.0, 0.0728], ["N", 0.1667, 0.3333, 0.0728], ["N", 0.3333, 0.6667, 0.0728], ["N", 0.3333, 0.1667, 0.0728], ["N", 0.5, 0.5, 0.0728], ["N", 0.6667, 0.8333, 0.0728], ["N", 0.5, 0.0, 0.0728], ["N", 0.6667, 0.3333, 0.0728], ["N", 0.8333, 0.6667, 0.0728], ["N", 0.8333, 0.1667, 0.0728], ["Ga", 0.0, 0.5, 0.1168], ["Ga", 0.1667, 0.8333, 0.1168], ["Ga", 0.0, 0.0, 0.1168], ["Ga", 0.1667, 0.3333, 0.1168], ["Ga", 0.3333, 0.6667, 0.1168], ["Ga", 0.3333, 0.1667, 0.1168], ["Ga", 0.5, 0.5, 0.1168], ["Ga", 0.6667, 0.8333, 0.1168], ["Ga", 0.5, 0.0, 0.1168], ["Ga", 0.6667, 0.3333, 0.1168], ["Ga", 0.8333, 0.6667, 0.1168], ["Ga", 0.8333, 0.1667, 0.1168], ["N", 0.1667, 0.6667, 0.1312], ["N", 0.3333, 1.0, 0.1312], ["N", 0.1667, 0.1667, 0.1312], ["N", 0.3333, 0.5, 0.1312], ["N", 0.5, 0.8333, 0.1312], ["N", 0.5, 0.3333, 0.1312], ["N", 0.6667, 0.6667, 0.1312], ["N", 0.8333, 1.0, 0.1312], ["N", 0.6667, 0.1667, 0.1312], ["N", 0.8333, 0.5, 0.1312], ["N", 0.0, 0.8333, 0.1312], ["N", 1.0, 0.3333, 0.1312], ["Ga", 0.1667, 0.6667, 0.1753], ["Ga", 0.3333, 1.0, 0.1753], ["Ga", 0.1667, 0.1667, 0.1753], ["Ga", 0.3333, 0.5, 0.1753], ["Ga", 0.5, 0.8333, 0.1753], ["Ga", 0.5, 0.3333, 0.1753], ["Ga", 0.6667, 0.6667, 0.1753], ["Ga", 0.8333, 1.0, 0.1753], ["Ga", 0.6667, 0.1667, 0.1753], ["Ga", 0.8333, 0.5, 0.1753], ["Ga", 0.0, 0.8333, 0.1753], ["Ga", 1.0, 0.3333, 0.1753], ["N", 0.0, 0.5, 0.1897], ["N", 0.1667, 0.8333, 0.1897], ["N", 0.0, 0.0, 0.1897], ["N", 0.1667, 0.3333, 0.1897], ["N", 0.3333, 0.6667, 0.1897], ["N", 0.3333, 0.1667, 0.1897], ["N", 0.5, 0.5, 0.1897], ["N", 0.6667, 0.8333, 0.1897], ["N", 0.5, 0.0, 0.1897], ["N", 0.6667, 0.3333, 0.1897], ["N", 0.8333, 0.6667, 0.1897], ["N", 0.8333, 0.1667, 0.1897], ["Ga", 0.0, 0.5, 0.2337], ["Ga", 0.1667, 0.8333, 0.2337], ["Ga", 0.0, 0.0, 0.2337], ["Ga", 0.1667, 0.3333, 0.2337], ["Ga", 0.3333, 0.6667, 0.2337], ["Ga", 0.3333, 0.1667, 0.2337], ["Ga", 0.5, 0.5, 0.2337], ["Ga", 0.6667, 0.8333, 0.2337], ["Ga", 0.5, 0.0, 0.2337], ["Ga", 0.6667, 0.3333, 0.2337], ["Ga", 0.8333, 0.6667, 0.2337], ["Ga", 0.8333, 0.1667, 0.2337], ["N", 0.1667, 0.6667, 0.2481], ["N", 0.3333, 1.0, 0.2481], ["N", 0.1667, 0.1667, 0.2481], ["N", 0.3333, 0.5, 0.2481], ["N", 0.5, 0.8333, 0.2481], ["N", 0.5, 0.3333, 0.2481], ["N", 0.6667, 0.6667, 0.2481], ["N", 0.8333, 1.0, 0.2481], ["N", 0.6667, 0.1667, 0.2481], ["N", 0.8333, 0.5, 0.2481], ["N", 0.0, 0.8333, 0.2481], ["N", 1.0, 0.3333, 0.2481], ["H", 0.3333, 1.0, 0.271], ["H", 0.1667, 0.1667, 0.271], ["H", 0.3333, 0.5, 0.271], ["H", 0.5, 0.8333, 0.271], ["H", 0.6667, 0.6667, 0.271], ["H", 0.6667, 0.1667, 0.271], ["H", 0.8333, 0.5, 0.271], ["H", 0.0, 0.8333, 0.271], ["H", 1.0, 0.3333, 0.271], ["O", 0.1993, 0.7048, 0.7906], ["Hf", 0.0063, 0.1319, 0.764], ["O", 0.4527, 0.4324, 0.9047], ["Ho", 0.3685, 0.8682, 0.929], ["O", 0.0529, 0.8152, 0.7349], ["O", 0.7179, 0.6707, 0.8996], ["O", 0.3378, 0.4906, 0.7826], ["Hf", 0.5327, 0.571, 0.7622], ["O", 0.469, 0.9667, 0.6726], ["O", 0.753, 0.0762, 0.8467], ["O", 0.276, 0.7436, 0.7224], ["O", 0.4598, 0.7109, 0.8987], ["O", 0.1724, 0.3416, 0.6722], ["O", 0.6535, 0.8492, 0.6741], ["Hf", 0.4618, 0.8029, 0.7012], ["O", 0.811, 0.079, 0.789], ["O", 0.7732, 0.9569, 0.8993], ["O", 0.0988, 0.1494, 0.9018], ["Hf", 0.5739, 0.8914, 0.8734], ["O", 0.8407, 0.6219, 0.6757], ["O", 0.2781, 0.1454, 0.9592], ["O", 0.9818, 0.8423, 0.9073], ["O", 0.8262, 0.4927, 0.902], ["Hf", 0.1227, 0.9922, 0.8228], ["O", 0.4455, 0.4044, 0.7291], ["O", 0.6854, 0.2523, 0.8036], ["Hf", 0.2319, 0.3864, 0.8211], ["O", 0.2039, 0.3623, 0.9623], ["O", 0.8715, 0.625, 0.7838], ["Ho", 0.6923, 0.1583, 0.9358], ["O", 0.0189, 0.4914, 0.67], ["O", 0.9863, 0.0105, 0.9554], ["O", 0.6065, 0.2551, 0.7284], ["O", 0.6765, 0.8448, 0.9588], ["O", 0.0873, 0.6536, 0.8862], ["O", 0.5589, 0.424, 0.7866], ["O", 0.1859, 0.4181, 0.725], ["Ho", 0.6803, 0.1382, 0.7552], ["Hf", 0.874, 0.7717, 0.7572], ["O", 0.711, 0.6261, 0.7352], ["O", 0.3405, 0.6787, 0.9568], ["Ho", 0.5393, 0.5758, 0.8643], ["O", 0.9571, 0.937, 0.7889], ["Hf", 0.8793, 0.27, 0.8186], ["O", 0.9852, 0.4785, 0.7288], ["O", 0.4662, 0.6507, 0.7264], ["O", 0.1662, 0.1884, 0.7981], ["Hf", 0.0016, 0.4808, 0.912], ["Ho", 0.1595, 0.5323, 0.761], ["O", 0.3343, 0.0595, 0.7284], ["Ho", 0.352, 0.2248, 0.7616], ["Hf", 0.0113, 0.3493, 0.6997], ["O", 0.9657, 0.9968, 0.6733], ["Hf", 0.804, 0.8331, 0.9305], ["O", 0.3263, 0.1519, 0.6733], ["O", 0.1853, 0.8437, 0.9575], ["O", 0.2718, 0.0202, 0.792], ["O", 0.5068, 0.4828, 0.6714], ["Ho", 0.1308, 0.0047, 0.7025], ["O", 0.8549, 0.1778, 0.6731], ["O", 0.8082, 0.6767, 0.9575], ["Hf", 0.8095, 0.0045, 0.6988], ["O", 0.3694, 0.3709, 0.8468], ["Ho", 0.1989, 0.7009, 0.8391], ["O", 0.1616, 0.1622, 0.7376], ["Ho", 0.6556, 0.4643, 0.7014], ["O", 0.6618, 0.3207, 0.9566], ["O", 0.8996, 0.1841, 0.7306], ["O", 0.8954, 0.9493, 0.7332], ["O", 0.6254, 0.2929, 0.6701], ["O", 0.4989, 0.5215, 0.9597], ["Hf", 0.3621, 0.5387, 0.9317], ["O", 0.9457, 0.9864, 0.8444], ["O", 0.7304, 0.5697, 0.8462], ["O", 0.9999, 0.4924, 0.9553], ["O", 0.5538, 0.0182, 0.9018], ["O", 0.6325, 0.787, 0.8437], ["Ho", 0.3153, 0.2186, 0.8854], ["O", 0.8694, 0.1782, 0.9618], ["Hf", 0.3509, 0.4736, 0.6976], ["Ho", 0.2756, 0.8754, 0.759], ["O", 0.1517, 0.8501, 0.6727], ["O", 0.9053, 0.257, 0.9058], ["O", 0.3594, 0.6416, 0.6716], ["O", 0.0467, 0.7986, 0.8419], ["O", 0.4202, 0.8858, 0.8465], ["Hf", 0.0447, 0.2359, 0.9375], ["O", 0.2989, 0.0245, 0.9071], ["O", 0.6856, 0.7523, 0.7832], ["O", 0.6252, 0.9745, 0.7216], ["O", 0.2729, 0.5589, 0.8411], ["O", 0.0321, 0.3326, 0.7865], ["Hf", 0.7468, 0.4752, 0.8093], ["O", 0.1667, 0.4365, 0.9128], ["O", 0.0337, 0.2763, 0.8454], ["O", 0.5113, 0.0057, 0.9606], ["Hf", 0.4772, 0.1311, 0.6942], ["Ho", 0.4639, 0.0667, 0.8196], ["Hf", 0.1495, 0.9777, 0.9355], ["O", 0.2967, 0.0938, 0.8469], ["Hf", 0.9102, 0.6814, 0.8774], ["O", 0.9094, 0.4557, 0.8292], ["Ho", 0.6548, 0.4908, 0.9323], ["Hf", 0.7778, 0.9105, 0.8137], ["O", 0.4903, 0.994, 0.7773], ["Ho", 0.0412, 0.6627, 0.6991], ["Hf", 0.9239, 0.1127, 0.874]]}, "definitions": "The barrier for holes is the channel's valence edge less the insulator's, and that for electrons is the insulator's conduction edge less the channel's. By our own rule, the glass's valence edge passes over one filled level for every 20 anions, which in oxides usually puts it 0.2 to 0.7 eV under the highest, and with nitrogen can put it further. Its conduction edge passes over up to as many empty levels that are spread over fewer than ten atoms.", "run_times": ["r²SCAN and HSE06 on the channel's crystal in our DFT code (4 atoms): 11 s on 16 vCPUs (Intel Xeon).", "melt, quench and vibrations of the glass with PET-MAD, 6 runs (98 atoms): 1,258 to 1,694 s each on 4 vCPUs (AMD EPYC).", "r²SCAN relaxation of the glass in our DFT code, 6 runs (98 atoms): 196 to 528 s each on 16 vCPUs (AMD EPYC, Intel Xeon).", "levels of the glass in our DFT code, once with HSE06 and twice with dielectric-dependent PBE0, 6 runs (98 atoms): 441 to 829 s each on 16 vCPUs (AMD EPYC, Intel Xeon).", "melt and quench of the insulator on the channel with PET-MAD, 10 runs (275 atoms): 1,005 to 2,086 s each on 16 vCPUs (AMD EPYC, Intel Xeon).", "r²SCAN relaxation of the stack in our DFT code, 10 runs (365 atoms): 457 to 1,437 s each on 16 vCPUs (Intel Xeon)."]}